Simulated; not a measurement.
{"material": "I4/mmm KrF₂(112) on Cm AlGa₃N₄(010) [wurtzite (11-20)]", "family": "junctions of semiconductors and insulators", "design": {"substrate": "AlGa3N4", "film": "KrF2", "fit": 1}, "method": "One abrupt interface between two stoichiometric slabs in vacuum, at 0 K, with the film strained to the substrate. Indices are on the axes of each space group's standard setting. Each crystal was relaxed beforehand in r²SCAN+rVV10 in VASP. The learned potential PET-MAD ranked its faces and endings, and with D3 chose the arrangement, and but for magnetic metals and some other magnets set the film's thinning and inner displacements and each slab's far face, which DFT holds as they are. r²SCAN+rVV10 in our DFT code (PAW, 480 eV, dipole correction) relaxed up to 6 Å on each side of the interface, and the same atoms of each slab alone, for up to three pairs of endings. The values are those of the pair with the highest work of separation less the cost of its two cuts, which is the potential's less what the bare slabs gain in DFT. Band edges are those of the unstrained bulk crystals in HSE06, plus any spin–orbit shift from r²SCAN in VASP, lined up by the atoms' potentials in each slab's middle, and followed to the interface along any field there.", "check_against_measurements": {"summary": "The valence offsets were compared with published measurements on 103 pairs, whatever face was measured, and the conduction offsets on 40, many of them derived from measured gaps. They were 0.91 and 0.93 eV off (root mean square). Half of the valence offsets were within 0.38 eV, but 19 missed by over 1 eV, and the worst by 3.9 eV. Sorted afterwards, those with a face that is said to be made neutral by a partly filled plane, or with a warning of a field, did no better than predicting no change, and those with a gap of over 6 eV were about 1.2 eV off. The work and the dipole are unchecked. About a fifth of the library was added after this comparison: most of its magnets, ordered alloys and semimetals, every crystal of over 24 atoms, and those with Pr, Nd or a noble gas.", "properties": {"valence offset": {"bar": "missed, with a mean error in a change of 0.92 eV, against a bar of 0.35 and 1.76 for predicting no change", "least_change_taken_as_resolved": "0.95 eV"}, "conduction offset": {"bar": "missed, with a mean error in a change of 0.70 eV, against a bar of 0.35 and 1.42 for predicting no change", "least_change_taken_as_resolved": "0.95 eV"}}}, "known_limit": "Our DFT code often warns that a k-mesh, which is shifted off Γ, lacks the crystal's symmetry. For 107 bulk crystals with that warning, the HSE06 gaps were within 0.1 eV of VASP's. Its effect on the slabs is untested.", "warnings": ["AlGa₃N₄ is a small ordered cell, which stands for a crystal whose mixed atoms are usually disordered. Its gap and band edges may differ from a random one's by a few tenths of an eV.", "Nothing tests how far the two crystals would react in time, or whether this interface could be grown. Other faces, endings or oxygen contents can give very different values."], "caution": "Some of these results are doubtful; see the notes after them.", "substrate": {"formula": "AlGa3N4", "space_group": "Cm", "lattice_lengths_A": [11.642, 3.161, 5.475], "face": "(010)", "cells_in_the_ending": 1, "outer_planes_before_relaxing": "AlGa₃N₄, AlGa₃N₄ at 1.6 Å", "on_the_relaxed_bare_face": "each element's outermost atom lies at a depth of 0.0 Å for N, 0.2 Å for Ga and 0.3 Å for Al", "hse06_gap_eV": 3.73, "r2scan_rvv10_gap_without_spin_orbit_coupling_eV": 2.87, "spin_orbit_coupling_included": true, "bare_ionisation_energy_eV": 6.68, "bare_electron_affinity_eV": 2.95}, "film": {"formula": "KrF2", "space_group": "I4/mmm", "lattice_lengths_A": [4.014, 4.014, 6.481], "face": "(112)", "cells_in_the_ending": 1, "outer_planes_before_relaxing": "F, Kr at 1.3 Å, F at 2.1 Å, F at 2.5 Å", "on_the_relaxed_bare_face": "each element's outermost atom lies at a depth of 0.0 Å for F and 1.3 Å for Kr", "note": "The lattice lengths are the unstrained crystal's, and the bare levels the strained film's.", "hse06_gap_eV": 4.64, "r2scan_rvv10_gap_without_spin_orbit_coupling_eV": 3.28, "spin_orbit_coupling_included": true, "bare_ionisation_energy_eV": 10.41, "bare_electron_affinity_eV": 5.77}, "fit": "5 cells of KrF₂(112) on 2 of AlGa₃N₄(010), with [1-10] along [001], in 112.5 Å² and 327 atoms; the film is strained by −3.5% and −4.6% in the plane and +6.3% along its normal", "values": {"valence_offset_eV": -1.11, "conduction_offset_eV": -0.2, "work_of_separation_J_per_m2": 1.62, "shortest_distance_across_A": 1.67, "interface_dipole_eV": 2.62, "alignment": "staggered (type II), with the lower conduction edge in KrF₂ and the higher valence edge in AlGa₃N₄"}, "standard_errors": {}, "definitions": {"valence_offset_eV": "The film's valence edge less the substrate's.", "conduction_offset_eV": "The film's conduction edge less the substrate's.", "work_of_separation_J_per_m2": "The energy to part the interface into two relaxed slabs, with the film still strained.", "shortest_distance_across_A": "The shortest distance between an atom of the substrate and one of the film.", "interface_dipole_eV": "How far joining raises the film's levels against the substrate's, from where a common vacuum level puts them."}, "search": ["the learned potential PET-MAD, with D3's dispersion, relaxed 32 placings, and has a work of separation of 1.61 J/m² for this one", "AlGa₃N₄ ends, before relaxing and in one cell of its face, in AlGa₃N₄, AlGa₃N₄ at 1.6 Å", "KrF₂ ends, before relaxing and in one cell of its face, in F, Kr at 1.3 Å, F at 2.1 Å, F at 2.5 Å", "AlGa₃N₄'s indices are on its ordered cell's axes, and its (010) is the (11-20) face of its parent wurtzite"], "other_endings": [], "bonding": "shortest distance across 1.67 Å (F–Al, the film's atom first); contacts within 1.17 times their covalent radii and 0.7 Å of both atoms' shortest: F–Al 1.8 per nm² at 1.67 Å, F–Ga 2.7 per nm² at 1.76–1.78 Å, Kr–N 3.6 per nm² at 2.14–2.17 Å", "structure": {"cell_A": [[5.475, 0.0, 0.0], [0.002, 20.548, 0.0], [0.0, 0.0, 56.0]], "symbols": "Ga Ga Ga Al N N N N Ga Ga Ga Al N N N N Ga Ga Ga Al N N N N Ga Ga Ga Al N N N N Ga Ga Ga Al N N N N Ga Ga Ga Al N N N N Ga Ga Ga Al N N N N Ga Ga Ga Al N N N N Ga Ga Ga Al N N N N Ga Ga Ga Al N N N N Ga Ga Ga Al N N N N Ga Ga Ga Al N N N N Ga Ga Ga Al N N N N Ga Ga Ga Al N N N N Ga Ga Ga Al N N N N Ga Ga Ga Al N N N N Ga Ga Ga Al N N N N Ga Ga Ga Al N N N N Ga Ga Ga Al N N N N Ga Ga Ga Al N N N N Ga Ga Ga Al N N N N Ga Ga Ga Al N N N N Ga Ga Ga Al N N N N Ga Ga Ga Al N N N N F Kr F F Kr F F Kr F F Kr F F Kr F F Kr F F Kr F F Kr F F Kr F F Kr F F Kr F F Kr F F Kr F F Kr F F Kr F F Kr F F Kr F F Kr F F Kr F F Kr F F Kr F F Kr F F Kr F F Kr F F Kr F F Kr F F Kr F F Kr F F Kr F F Kr F F Kr F F Kr F F Kr F F Kr F F Kr F F Kr F F Kr F F Kr F F Kr F F Kr F F Kr F F Kr F F Kr F F Kr F F Kr F", "substrate_atoms": 192, "positions_from_the_learned_potential_A": [[2.54, 5.03, 7.57], [1.08, 2.45, 7.58], [2.56, 20.45, 7.57], [1.09, 7.61, 7.6], [2.76, 3.22, 7.42], [0.88, 0.65, 7.32], [2.71, 8.36, 7.37], [0.9, 5.85, 7.36], [5.45, 10.28, 8.89], [3.67, 7.72, 8.9], [5.46, 5.15, 8.89], [3.66, 2.59, 8.92], [0.04, 8.32, 8.95], [3.65, 5.78, 8.93], [5.44, 3.2, 8.94], [3.65, 0.69, 8.93], [2.73, 5.14, 10.54], [0.92, 2.58, 10.54], [2.74, 0.01, 10.54], [0.92, 7.72, 10.54], [2.78, 3.17, 10.52], [0.9, 0.63, 10.51], [2.71, 8.34, 10.52], [0.91, 5.81, 10.51], [5.48, 10.27, 12.1], [3.65, 7.72, 12.1], [0.01, 5.16, 12.1], [3.65, 2.59, 12.1], [0.04, 8.31, 12.1], [3.65, 5.77, 12.1], [5.44, 3.21, 12.1], [3.66, 0.69, 12.1], [2.74, 5.14, 13.68], [0.91, 2.58, 13.68], [2.75, 0.02, 13.68], [0.92, 7.72, 13.68], [2.78, 3.17, 13.68], [0.91, 0.64, 13.68], [2.7, 8.34, 13.68], [0.92, 5.83, 13.68], [5.48, 10.27, 15.26], [3.65, 7.72, 15.26], [0.01, 5.16, 15.26], [3.65, 2.59, 15.26], [0.04, 8.31, 15.26], [3.65, 5.77, 15.26], [5.44, 3.21, 15.26], [3.66, 0.69, 15.26], [2.74, 5.14, 16.84], [0.91, 2.58, 16.84], [2.75, 0.02, 16.84], [0.92, 7.72, 16.84], [2.78, 3.17, 16.84], [0.91, 0.64, 16.84], [2.7, 8.34, 16.84], [0.92, 5.83, 16.84], [5.48, 10.27, 18.42], [3.65, 7.72, 18.42], [0.01, 5.16, 18.42], [3.65, 2.59, 18.42], [0.04, 8.31, 18.42], [3.65, 5.77, 18.42], [5.44, 3.21, 18.42], [3.66, 0.69, 18.42], [2.74, 5.13, 20.01], [0.92, 2.58, 20.01], [2.75, 0.03, 20.02], [0.92, 7.72, 20.0], [2.78, 3.17, 19.98], [0.91, 0.64, 19.99], [2.7, 8.35, 19.98], [0.93, 5.83, 19.99], [5.46, 10.27, 21.58], [3.65, 7.72, 21.58], [0.01, 5.15, 21.57], [3.66, 2.6, 21.58], [0.03, 8.32, 21.55], [3.65, 5.78, 21.56], [5.45, 3.21, 21.55], [3.65, 0.69, 21.6], [2.74, 5.13, 23.19], [0.92, 2.6, 23.2], [2.71, 0.03, 23.2], [0.9, 7.73, 23.18], [2.77, 3.18, 23.11], [0.91, 0.67, 23.15], [2.67, 8.36, 23.11], [0.94, 5.84, 23.14], [5.32, 10.15, 24.56], [3.67, 7.65, 24.69], [5.34, 5.07, 24.54], [3.67, 2.67, 24.73], [5.4, 8.37, 24.6], [3.67, 5.81, 24.67], [5.4, 3.26, 24.63], [3.66, 0.77, 24.74], [2.54, 15.3, 7.57], [1.08, 12.72, 7.58], [2.56, 10.17, 7.57], [1.09, 17.89, 7.6], [2.76, 13.49, 7.42], [0.88, 10.92, 7.32], [2.71, 18.64, 7.37], [0.9, 16.13, 7.36], [5.45, 0.0, 8.89], [3.67, 17.99, 8.9], [5.46, 15.43, 8.89], [3.67, 12.86, 8.92], [0.04, 18.6, 8.95], [3.65, 16.06, 8.93], [5.44, 13.48, 8.94], [3.65, 10.96, 8.93], [2.73, 15.41, 10.54], [0.92, 12.86, 10.54], [2.74, 10.29, 10.54], [0.92, 17.99, 10.54], [2.78, 13.45, 10.52], [0.9, 10.91, 10.51], [2.71, 18.61, 10.52], [0.91, 16.09, 10.51], [5.48, 20.55, 12.1], [3.65, 17.99, 12.1], [0.01, 15.43, 12.1], [3.65, 12.86, 12.1], [0.04, 18.59, 12.1], [3.65, 16.05, 12.1], [5.44, 13.48, 12.1], [3.66, 10.96, 12.1], [2.74, 15.41, 13.68], [0.92, 12.86, 13.68], [2.75, 10.29, 13.68], [0.92, 18.0, 13.68], [2.78, 13.45, 13.68], [0.91, 10.91, 13.68], [2.7, 18.62, 13.68], [0.92, 16.1, 13.68], [5.48, 20.55, 15.26], [3.65, 17.99, 15.26], [0.01, 15.43, 15.26], [3.65, 12.86, 15.26], [0.04, 18.59, 15.26], [3.65, 16.05, 15.26], [5.44, 13.48, 15.26], [3.66, 10.96, 15.26], [2.74, 15.41, 16.84], [0.92, 12.86, 16.84], [2.75, 10.29, 16.84], [0.92, 18.0, 16.84], [2.78, 13.45, 16.84], [0.91, 10.91, 16.84], [2.7, 18.62, 16.84], [0.92, 16.1, 16.84], [5.48, 20.55, 18.42], [3.65, 17.99, 18.42], [0.01, 15.43, 18.42], [3.65, 12.86, 18.42], [0.04, 18.59, 18.42], [3.65, 16.05, 18.42], [5.44, 13.48, 18.42], [3.66, 10.96, 18.42], [2.74, 15.42, 20.02], [0.92, 12.87, 20.01], [2.75, 10.29, 20.02], [0.92, 18.01, 20.0], [2.77, 13.46, 19.98], [0.91, 10.92, 20.01], [2.7, 18.62, 19.98], [0.92, 16.1, 20.0], [5.47, 0.01, 21.6], [3.64, 18.03, 21.58], [5.47, 15.44, 21.56], [3.64, 12.88, 21.57], [0.02, 18.59, 21.53], [3.64, 16.07, 21.62], [5.43, 13.49, 21.56], [3.64, 10.97, 21.62], [2.68, 15.41, 23.19], [0.89, 12.9, 23.21], [2.68, 10.26, 23.2], [0.87, 18.06, 23.17], [2.73, 13.48, 23.1], [0.89, 10.96, 23.19], [2.64, 18.65, 23.09], [0.9, 16.15, 23.17], [0.0, 0.0, 24.74], [3.62, 18.09, 24.68], [5.34, 15.35, 24.54], [3.64, 12.93, 24.69], [5.34, 18.71, 24.54], [3.64, 16.13, 24.77], [5.34, 13.55, 24.64], [3.65, 11.03, 24.77], [2.42, 0.57, 48.68], [2.42, 1.91, 47.35], [5.16, 2.51, 46.07], [2.42, 3.28, 46.01], [5.16, 20.22, 44.63], [2.39, 1.0, 43.85], [5.15, 0.93, 43.2], [2.45, 2.12, 42.3], [5.11, 2.95, 41.27], [2.52, 3.25, 40.77], [5.19, 0.15, 39.89], [2.37, 1.16, 39.0], [5.26, 1.47, 38.5], [2.45, 2.48, 37.62], [5.11, 3.49, 36.73], [2.52, 20.23, 36.23], [5.19, 0.69, 35.35], [2.37, 1.71, 34.47], [5.26, 2.01, 33.96], [2.44, 3.09, 33.16], [0.05, 19.21, 31.19], [2.68, 0.2, 31.71], [5.31, 0.15, 30.04], [2.03, 2.34, 30.34], [5.03, 1.64, 28.88], [2.24, 2.97, 28.41], [0.62, 0.76, 26.21], [2.42, 17.01, 48.68], [2.42, 18.35, 47.35], [5.16, 18.95, 46.07], [2.42, 19.72, 46.01], [5.16, 16.11, 44.63], [2.39, 17.44, 43.85], [5.15, 17.37, 43.2], [2.45, 18.56, 42.3], [5.11, 19.39, 41.27], [2.52, 19.69, 40.77], [5.19, 16.59, 39.89], [2.38, 17.6, 39.0], [5.26, 17.9, 38.5], [2.45, 18.92, 37.62], [5.11, 19.93, 36.73], [2.52, 16.12, 36.23], [5.19, 17.13, 35.35], [2.38, 18.14, 34.47], [5.26, 18.45, 33.96], [2.53, 19.45, 33.08], [5.28, 15.39, 31.25], [2.57, 16.58, 31.63], [5.34, 16.43, 29.67], [2.74, 20.21, 28.59], [5.41, 17.42, 28.01], [3.2, 0.24, 26.73], [2.35, 18.38, 25.89], [2.42, 12.9, 48.68], [2.42, 14.24, 47.35], [5.16, 14.84, 46.07], [2.42, 15.61, 46.01], [5.16, 12.0, 44.63], [2.39, 13.33, 43.85], [5.15, 13.26, 43.2], [2.45, 14.45, 42.3], [5.11, 15.28, 41.27], [2.52, 15.58, 40.77], [5.19, 12.48, 39.89], [2.38, 13.49, 39.0], [5.26, 13.8, 38.5], [2.45, 14.81, 37.62], [5.11, 15.82, 36.73], [2.52, 12.01, 36.23], [5.19, 13.02, 35.35], [2.38, 14.03, 34.47], [5.26, 14.34, 33.96], [2.47, 15.3, 33.04], [5.26, 11.5, 31.15], [2.55, 12.45, 31.6], [5.28, 12.2, 29.39], [2.48, 15.47, 28.68], [5.3, 12.82, 27.55], [2.99, 15.81, 26.78], [2.56, 13.34, 25.89], [2.42, 8.79, 48.68], [2.42, 10.13, 47.35], [5.16, 10.73, 46.07], [2.42, 11.5, 46.01], [5.16, 7.89, 44.63], [2.39, 9.22, 43.85], [5.15, 9.15, 43.2], [2.45, 10.34, 42.3], [5.11, 11.17, 41.27], [2.52, 11.47, 40.77], [5.19, 8.37, 39.89], [2.37, 9.38, 39.0], [5.26, 9.69, 38.5], [2.45, 10.7, 37.62], [5.11, 11.71, 36.73], [2.52, 7.9, 36.23], [5.19, 8.91, 35.35], [2.37, 9.92, 34.47], [5.26, 10.23, 33.96], [2.46, 11.19, 33.03], [5.16, 7.66, 31.59], [2.45, 8.46, 31.7], [5.13, 8.4, 29.86], [2.33, 10.54, 28.69], [5.1, 9.12, 28.07], [2.91, 10.74, 26.78], [2.53, 8.23, 25.96], [2.42, 4.68, 48.68], [2.42, 6.02, 47.35], [5.16, 6.62, 46.07], [2.42, 7.39, 46.01], [5.15, 3.78, 44.63], [2.39, 5.11, 43.85], [5.15, 5.04, 43.2], [2.45, 6.23, 42.3], [5.11, 7.06, 41.27], [2.52, 7.36, 40.77], [5.19, 4.26, 39.89], [2.37, 5.27, 39.0], [5.26, 5.58, 38.5], [2.45, 6.59, 37.62], [5.11, 7.6, 36.73], [2.52, 3.79, 36.23], [5.19, 4.8, 35.35], [2.37, 5.82, 34.47], [5.26, 6.12, 33.96], [2.43, 7.14, 33.08], [5.15, 3.67, 31.97], [2.48, 4.51, 31.9], [5.04, 4.47, 30.28], [2.16, 5.81, 29.95], [4.95, 5.26, 28.52], [2.23, 6.75, 28.0], [2.74, 3.28, 26.0]], "relaxed_positions_A": [[2.54, 5.03, 7.57], [1.08, 2.45, 7.58], [2.56, 20.45, 7.57], [1.09, 7.61, 7.6], [2.76, 3.22, 7.42], [0.88, 0.65, 7.32], [2.71, 8.36, 7.37], [0.9, 5.85, 7.36], [5.45, 10.28, 8.89], [3.67, 7.72, 8.9], [5.46, 5.15, 8.89], [3.66, 2.59, 8.92], [0.04, 8.32, 8.95], [3.65, 5.78, 8.93], [5.44, 3.2, 8.94], [3.65, 0.69, 8.93], [2.73, 5.14, 10.54], [0.92, 2.58, 10.54], [2.74, 0.01, 10.54], [0.92, 7.72, 10.54], [2.78, 3.17, 10.52], [0.9, 0.63, 10.51], [2.71, 8.34, 10.52], [0.91, 5.81, 10.51], [5.48, 10.27, 12.1], [3.65, 7.72, 12.1], [0.01, 5.16, 12.1], [3.65, 2.59, 12.1], [0.04, 8.31, 12.1], [3.65, 5.77, 12.1], [5.44, 3.21, 12.1], [3.66, 0.69, 12.1], [2.74, 5.14, 13.68], [0.91, 2.58, 13.68], [2.75, 0.02, 13.68], [0.92, 7.72, 13.68], [2.78, 3.17, 13.68], [0.91, 0.64, 13.68], [2.7, 8.34, 13.68], [0.92, 5.83, 13.68], [5.48, 10.27, 15.26], [3.65, 7.72, 15.26], [0.01, 5.16, 15.26], [3.65, 2.59, 15.26], [0.04, 8.31, 15.26], [3.65, 5.77, 15.26], [5.44, 3.21, 15.26], [3.66, 0.69, 15.26], [2.74, 5.14, 16.84], [0.91, 2.58, 16.84], [2.75, 0.02, 16.84], [0.92, 7.72, 16.84], [2.78, 3.17, 16.84], [0.91, 0.64, 16.84], [2.7, 8.34, 16.84], [0.92, 5.83, 16.84], [5.48, 10.27, 18.42], [3.65, 7.72, 18.42], [0.01, 5.16, 18.42], [3.65, 2.59, 18.42], [0.04, 8.31, 18.42], [3.65, 5.77, 18.42], [5.44, 3.21, 18.42], [3.66, 0.69, 18.42], [2.74, 5.14, 20.02], [0.91, 2.58, 20.0], [2.74, 0.03, 20.01], [0.91, 7.73, 20.0], [2.77, 3.18, 19.99], [0.91, 0.64, 20.0], [2.7, 8.35, 19.98], [0.92, 5.83, 20.01], [5.46, 10.28, 21.58], [3.64, 7.74, 21.57], [-0.01, 5.15, 21.57], [3.65, 2.59, 21.57], [0.02, 8.32, 21.54], [3.63, 5.79, 21.64], [5.44, 3.21, 21.56], [3.65, 0.69, 21.6], [2.67, 5.12, 23.21], [0.9, 2.59, 23.19], [2.71, 0.02, 23.18], [0.87, 7.76, 23.17], [2.74, 3.19, 23.11], [0.91, 0.66, 23.15], [2.64, 8.37, 23.09], [0.89, 5.86, 23.19], [5.34, 10.18, 24.59], [3.62, 7.79, 24.67], [5.33, 5.07, 24.57], [3.64, 2.61, 24.68], [5.37, 8.38, 24.58], [3.62, 5.87, 24.8], [5.34, 3.28, 24.61], [3.68, 0.74, 24.7], [2.54, 15.3, 7.57], [1.08, 12.72, 7.58], [2.56, 10.17, 7.57], [1.09, 17.89, 7.6], [2.76, 13.49, 7.42], [0.88, 10.92, 7.32], [2.71, 18.64, 7.37], [0.9, 16.13, 7.36], [5.45, 0.0, 8.89], [3.67, 17.99, 8.9], [5.46, 15.43, 8.89], [3.67, 12.86, 8.92], [0.04, 18.6, 8.95], [3.65, 16.06, 8.93], [5.44, 13.48, 8.94], [3.65, 10.96, 8.93], [2.73, 15.41, 10.54], [0.92, 12.86, 10.54], [2.74, 10.29, 10.54], [0.92, 17.99, 10.54], [2.78, 13.45, 10.52], [0.9, 10.91, 10.51], [2.71, 18.61, 10.52], [0.91, 16.09, 10.51], [5.48, 20.55, 12.1], [3.65, 17.99, 12.1], [0.01, 15.43, 12.1], [3.65, 12.86, 12.1], [0.04, 18.59, 12.1], [3.65, 16.05, 12.1], [5.44, 13.48, 12.1], [3.66, 10.96, 12.1], [2.74, 15.41, 13.68], [0.92, 12.86, 13.68], [2.75, 10.29, 13.68], [0.92, 18.0, 13.68], [2.78, 13.45, 13.68], [0.91, 10.91, 13.68], [2.7, 18.62, 13.68], [0.92, 16.1, 13.68], [5.48, 20.55, 15.26], [3.65, 17.99, 15.26], [0.01, 15.43, 15.26], [3.65, 12.86, 15.26], [0.04, 18.59, 15.26], [3.65, 16.05, 15.26], [5.44, 13.48, 15.26], [3.66, 10.96, 15.26], [2.74, 15.41, 16.84], [0.92, 12.86, 16.84], [2.75, 10.29, 16.84], [0.92, 18.0, 16.84], [2.78, 13.45, 16.84], [0.91, 10.91, 16.84], [2.7, 18.62, 16.84], [0.92, 16.1, 16.84], [5.48, 20.55, 18.42], [3.65, 17.99, 18.42], [0.01, 15.43, 18.42], [3.65, 12.86, 18.42], [0.04, 18.59, 18.42], [3.65, 16.05, 18.42], [5.44, 13.48, 18.42], [3.66, 10.96, 18.42], [2.74, 15.41, 20.01], [0.91, 12.86, 20.0], [2.74, 10.3, 20.01], [0.92, 18.0, 19.99], [2.77, 13.46, 19.99], [0.91, 10.92, 20.01], [2.7, 18.62, 19.98], [0.92, 16.1, 20.01], [5.47, 0.01, 21.59], [3.64, 18.01, 21.56], [5.47, 15.43, 21.57], [3.64, 12.88, 21.57], [0.02, 18.59, 21.54], [3.64, 16.06, 21.63], [5.43, 13.49, 21.56], [3.64, 10.97, 21.62], [2.69, 15.4, 23.2], [0.88, 12.9, 23.21], [2.69, 10.29, 23.19], [0.87, 18.03, 23.16], [2.73, 13.47, 23.1], [0.89, 10.96, 23.2], [2.65, 18.63, 23.09], [0.9, 16.13, 23.2], [0.01, 0.01, 24.73], [3.59, 18.05, 24.68], [5.36, 15.33, 24.58], [3.63, 12.92, 24.69], [5.32, 18.71, 24.53], [3.65, 16.13, 24.79], [5.33, 13.53, 24.64], [3.65, 11.03, 24.78], [2.46, 0.43, 48.41], [2.47, 1.78, 47.08], [5.2, 2.37, 45.8], [2.47, 3.14, 45.74], [5.2, 20.08, 44.36], [2.44, 0.87, 43.58], [5.2, 0.8, 42.93], [2.49, 1.99, 42.03], [5.16, 2.81, 41.0], [2.57, 3.11, 40.5], [5.23, 0.02, 39.62], [2.42, 1.03, 38.74], [5.31, 1.33, 38.23], [2.49, 2.34, 37.35], [5.16, 3.35, 36.47], [2.57, 20.09, 35.96], [5.23, 0.56, 35.08], [2.42, 1.57, 34.2], [5.31, 1.87, 33.7], [2.46, 3.0, 32.95], [0.0, 19.22, 31.17], [2.65, 0.19, 31.59], [5.25, 0.17, 30.04], [1.92, 2.14, 30.43], [4.95, 1.68, 28.9], [2.16, 2.88, 28.45], [0.64, 0.77, 26.2], [2.47, 16.87, 48.41], [2.47, 18.22, 47.08], [5.2, 18.81, 45.8], [2.47, 19.58, 45.74], [5.2, 15.97, 44.36], [2.44, 17.31, 43.58], [5.2, 17.23, 42.93], [2.5, 18.43, 42.03], [5.16, 19.25, 41.0], [2.57, 19.55, 40.5], [5.23, 16.45, 39.62], [2.42, 17.47, 38.74], [5.31, 17.77, 38.23], [2.5, 18.78, 37.35], [5.16, 19.79, 36.47], [2.57, 15.98, 35.96], [5.23, 17.0, 35.08], [2.42, 18.01, 34.2], [5.31, 18.31, 33.7], [2.54, 19.37, 32.89], [5.26, 15.66, 31.41], [2.54, 16.6, 31.52], [5.4, 16.41, 29.69], [2.75, 20.29, 28.59], [5.54, 17.1, 27.9], [3.23, 0.25, 26.73], [2.31, 18.39, 25.87], [2.47, 12.76, 48.41], [2.47, 14.11, 47.08], [5.2, 14.7, 45.8], [2.47, 15.47, 45.74], [5.2, 11.86, 44.36], [2.44, 13.2, 43.58], [5.2, 13.12, 42.93], [2.5, 14.32, 42.03], [5.16, 15.14, 41.0], [2.57, 15.44, 40.5], [5.23, 12.34, 39.62], [2.42, 13.36, 38.74], [5.31, 13.66, 38.23], [2.5, 14.67, 37.35], [5.16, 15.68, 36.47], [2.57, 11.87, 35.96], [5.23, 12.89, 35.08], [2.42, 13.9, 34.2], [5.31, 14.2, 33.7], [2.49, 15.25, 32.85], [5.28, 11.37, 31.24], [2.54, 12.47, 31.49], [5.23, 12.19, 29.54], [2.55, 15.48, 28.71], [5.18, 12.93, 27.76], [3.02, 15.8, 26.82], [2.53, 13.36, 25.87], [2.46, 8.65, 48.41], [2.47, 10.0, 47.08], [5.2, 10.59, 45.8], [2.47, 11.36, 45.74], [5.2, 7.75, 44.36], [2.44, 9.09, 43.58], [5.2, 9.02, 42.93], [2.49, 10.21, 42.03], [5.16, 11.03, 41.0], [2.57, 11.33, 40.5], [5.23, 8.23, 39.62], [2.42, 9.25, 38.74], [5.31, 9.55, 38.23], [2.5, 10.56, 37.35], [5.16, 11.57, 36.47], [2.57, 7.76, 35.96], [5.23, 8.78, 35.08], [2.42, 9.79, 34.2], [5.31, 10.09, 33.7], [2.49, 11.13, 32.84], [5.27, 7.5, 31.31], [2.54, 8.4, 31.53], [5.27, 8.35, 29.63], [2.48, 10.6, 28.73], [5.26, 9.17, 27.88], [2.99, 10.78, 26.82], [2.47, 8.32, 25.92], [2.46, 4.54, 48.41], [2.47, 5.89, 47.08], [5.2, 6.48, 45.8], [2.47, 7.25, 45.74], [5.2, 3.64, 44.36], [2.44, 4.98, 43.58], [5.2, 4.91, 42.93], [2.49, 6.1, 42.03], [5.16, 6.92, 41.0], [2.57, 7.22, 40.5], [5.23, 4.12, 39.62], [2.42, 5.14, 38.74], [5.31, 5.44, 38.23], [2.49, 6.45, 37.35], [5.16, 7.46, 36.47], [2.57, 3.66, 35.96], [5.23, 4.67, 35.08], [2.42, 5.68, 34.2], [5.31, 5.98, 33.7], [2.49, 7.05, 32.87], [5.16, 3.75, 31.92], [2.49, 4.43, 31.7], [5.23, 4.52, 30.21], [2.58, 5.96, 28.82], [5.34, 5.24, 28.42], [3.01, 5.79, 26.88], [2.65, 3.2, 25.89]], "largest_force_eV_per_A": 0.078}, "notes_on_the_results": {"warnings": ["The joined cell has next to no gap in r²SCAN, so the offsets depend on how the states there are filled.", "The joined cell has rearranged, moving an atom of Kr in KrF₂ by 2.3 Å, and another search could end elsewhere.", "The crystals have begun to react or mix, and the values include that. These atoms have lost at least half of their shortest bonds to their own crystal, and are bonded to the other: 3 F of KrF₂ (from Kr to Ga), 4 Kr of KrF₂ (from F to N) and 2 F of KrF₂ (from Kr to Al).", "KrF₂ relaxed to a volume 8% under that of the measured structure from which it started."]}, "run_times": ["structure search with the learned potential PET-MAD and D3 (327 atoms): 2,260 s on 16 vCPUs (AMD EPYC).", "r²SCAN+rVV10 potentials and edges of a bulk crystal in our DFT code, 2 runs (3 to 8 atoms): 4 to 8 s each on 16 vCPUs (AMD EPYC, Intel Xeon).", "HSE06 band edges of a bulk crystal in our DFT code, 2 runs (3 to 8 atoms): 5 to 14 s each on 16 vCPUs (AMD EPYC, Intel Xeon).", "r²SCAN+rVV10 relaxation of a slab in our DFT code (327 atoms): 1,745 s on 60 vCPUs (AMD EPYC).", "r²SCAN+rVV10 single point of a slab in our DFT code (327 atoms): 362 s on 60 vCPUs (Intel Xeon).", "r²SCAN+rVV10 relaxation of a slab in our DFT code, 2 runs (135 to 192 atoms): 256 to 327 s each on 16 vCPUs (AMD EPYC).", "r²SCAN+rVV10 single point of a slab in our DFT code, 2 runs (135 to 192 atoms): 156 to 159 s each on 16 vCPUs (AMD EPYC, Intel Xeon)."]}